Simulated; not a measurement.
{"formula": "Cs4AcO4", "space_group": "C2/m", "property": "effective masses", "method": {"name": "r²SCAN+rVV10 without spin–orbit coupling or phonons, as the bare bands' conductivity masses, averaged over each edge's carriers at 300 K", "program": "The DFT code and BoltzTraP2 26.3.1"}, "notes": ["A carrier's mass is the harmonic mean over directions.", "The distance to the next band is the least at one k-point, among the states within 0.1 eV of the edge.", "Spin–orbit coupling on its heavy atoms can change the masses markedly.", "The moments are held in their order, which a real crystal may have lost at 300 K. Another order, even of nearly the same energy, can halve or double a heavy mass.", "The remaining notes are on the crystal's structure and ground state.", "The ground state's two gaps alone don't show whether spin–orbit coupling has inverted the bands.", "Where the moments lie on non-metals, the gap in r²SCAN+rVV10 can be far narrower than a hybrid functional's.", "r²SCAN+rVV10 can choose the wrong magnetic order, or give one to a crystal that really has none."], "caution": "Some of these results are doubtful; see the notes after them.", "structure": {"cell": {"a": 13.896, "b": 3.989, "c": 10.046, "beta": 123.7}, "sites": [["Cs", "4i", 0.1988, 0, 0.8061], ["Cs", "4i", 0.3962, 0, 0.5996], ["Ac", "2a", 0, 0, 0], ["O", "4i", 0.1712, 0, 0.2657], ["O", "4i", 0.4229, 0, 0.0781]], "relaxed_in": "r²SCAN+rVV10", "starting_structure": "a calculated one from the Alexandria database"}, "values": {"electron_mass_mₑ": 7.7, "electron_masses_by_direction_mₑ": {"at 21° from the normal to the ab plane": 3.2, "along b": 20, "at 3° from [10−1]": 39}, "electron_density_of_states_mass_mₑ": 6.2, "effective_density_of_conduction_states_at_300_K_per_cm3": 3.9e+20, "distance_to_the_next_conduction_band_of_its_spin_eV": 1.99, "hole_mass_mₑ": 4.8, "hole_masses_by_direction_mₑ": {"along b": 2.2, "at 6° from a": 7.0, "at 6° from the normal to the ab plane": 40}, "hole_density_of_states_mass_mₑ": 6.0, "effective_density_of_valence_states_at_300_K_per_cm3": 3.7e+20, "distance_to_the_next_valence_band_of_its_spin_eV": 0.0}, "ground_state": {"method": "r²SCAN+rVV10", "program": "dft", "energy_above_hull_meV_per_atom": 67, "magnetic_order": "antiferromagnetic"}, "notes_on_the_results": {"notes": ["The gap of these bands, 0.18 eV, is well under HSE06's, 0.97, so their edges may be other states than the real ones, or have other shapes.", "The magnetic cell is twice as large as the crystal's primitive cell. That folds the bands, so the next band can be the same one, brought from another wavevector."], "on_the_method": {"known_error": "We have no test on magnets or on bands as narrow as its electrons' and holes', whose masses depend strongly on the functional, and whose real carriers often hop as small polarons."}}, "run_times": {"this_property": ["r²SCAN+rVV10 single point with band energies, 5 runs (18 atoms, 200 k-points, spin-polarised): from 56 s (bands at 39 k-points) to 5.2 min (bands at 229 k-points) on 16 vCPUs (Intel Xeon), summing to 16 min.", "BoltzTraP2, band interpolation and Boltzmann transport (18 atoms, 16 bands, 491 irreducible k-points): 7 s on 4 vCPUs (AMD EPYC).", "Together these used 4.3 vCPU-hours."]}}